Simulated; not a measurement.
{"series": "Crystals of Ga with 3 ligands bound by 1 C, 1 ligand bound by 1 Sb", "what_changes": "the ligands, or the crystal's form", "about": "These values are gathered from the members' own records, and the series may have further members that aren't given here. A pair of members is compared in the methods that have both. The methods disagree on it if two put it in opposite orders, each by more than any stated margin, and it's otherwise too close to tell if one is within that margin. Signs are counted likewise. A percentage is null where the mean size is within the margin. Agreement between methods doesn't show that they're right.", "quantities": [{"quantity": "the static energy of sublimation, in kJ/mol", "methods_and_checks": ["Plane-wave PAW DFT in VASP 6.6.1, at 520 eV, without spin–orbit coupling. rev-vdW-DF2 relaxed the crystal, with its cell and in its starting symmetry unless a mode at Γ proved clearly unstable, and the free molecule. r²SCAN-D4, r²SCAN+rVV10 and, in all but the dearest crystals, PBE0-D4 are single points on those structures. The compound is taken to stay this crystal and to evaporate whole: melting, other crystal forms, the loss of a ligand and decomposition weren't calculated, so a value doesn't show that it can be sublimed. In a check against measurements, rev-vdW-DF2 met our marks for enthalpies and temperatures, but missed our mark for changes between like compounds. They're mostly halides, carbonyls, cyclopentadienyls and β-diketonates, with no amide or alkoxide. Some vibrations, single points and gases' shapes were redone after its first scores. On 69 measured crystals the enthalpy's mean error was 13% in rev-vdW-DF2, 13% in r²SCAN-D4, 19% in r²SCAN+rVV10 and 11% in PBE0-D4, with biases of +8%, +3%, +17% and +3%. Part of that is the measurements', as two of one compound differ by 13% on average, in the 39 that have several. In rev-vdW-DF2 the change between 92 like pairs was off by 14 kJ/mol (81% of its mean size), with the right sign in 40 of the 53 changes of 10 kJ/mol or more. On 29, the kelvins at which a measured pressure is reached were off by 8%, 12%, 8% and 12%, in that order of methods, and the pressures by a mean 1.0, 1.6, 1.0 and 1.7 powers of ten. For the 16 metal-organics, hypothetical packings included, log10 of the calculated pressure over the measured one averaged +1.2, +1.9, +0.1 and +2.4, and 9 M(acac)3's entropies of sublimation were 12 to 20% too high, which r²SCAN+rVV10's high enthalpies offset. Hypothetical packings were off by 24% in 25 enthalpies and 15% in 6 temperatures, in rev-vdW-DF2. The worst temperature, ZrBr4's, was off by -44%."], "members": [{"member": "Ga(C6H15Sb)(tBu)3 (C6H15Sb is C[CH2][Sb]([CH2]C)[CH2]C; tBu is C[C-](C)C) in P2_1/c, COD 7009154", "rev-vdW-DF2": 128.1, "r²SCAN-D4": 115.2, "r²SCAN+rVV10": 131.8, "PBE0-D4": 108.2}, {"member": "Ga(C8H19Sb)(tBu)3 (C8H19Sb is C[CH2][Sb]([CH2]C)[C](C)(C)C; tBu is C[C-](C)C) in P2_1/c, COD 2213688", "rev-vdW-DF2": 127.2, "r²SCAN-D4": 111.4, "r²SCAN+rVV10": 129.3, "PBE0-D4": 103.3}, {"member": "Ga(C9H21Sb)(tBu)3 (C9H21Sb is C[CH](C)[Sb]([CH](C)C)[CH](C)C; tBu is C[C-](C)C) in P2_1/c, COD 7009155", "rev-vdW-DF2": 136.2, "r²SCAN-D4": 119.7, "r²SCAN+rVV10": 139.3, "PBE0-D4": 109.9}], "agreement": {"margin": 2.0, "all methods": {"on_each_member's_sign": {"agree": 3, "disagree": 0}, "on_each_pair's_order": {"agree": 1, "disagree": 0, "too_close_to_tell": 2}}, "r²SCAN-D4 against rev-vdW-DF2": {"on_each_member's_sign": {"agree": 3, "disagree": 0}, "on_each_pair's_order": {"agree": 2, "disagree": 0, "too_close_to_tell": 1}, "mean_difference": -15.1, "mean_absolute_difference_as_percent_of_the_mean_size": 11.5, "mean_absolute_difference_in_changes_between_members_as_percent_of_their_mean_size": 40.0}, "r²SCAN+rVV10 against rev-vdW-DF2": {"on_each_member's_sign": {"agree": 3, "disagree": 0}, "on_each_pair's_order": {"agree": 2, "disagree": 0, "too_close_to_tell": 1}, "mean_difference": 2.97, "mean_absolute_difference_as_percent_of_the_mean_size": 2.3, "mean_absolute_difference_in_changes_between_members_as_percent_of_their_mean_size": 17.8}, "PBE0-D4 against rev-vdW-DF2": {"on_each_member's_sign": {"agree": 3, "disagree": 0}, "on_each_pair's_order": {"agree": 1, "disagree": 0, "too_close_to_tell": 2}, "mean_difference": -23.4, "mean_absolute_difference_as_percent_of_the_mean_size": 17.9, "mean_absolute_difference_in_changes_between_members_as_percent_of_their_mean_size": 71.1}}}]}